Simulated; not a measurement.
{"formula": "PtSnTe", "space_group": "Pca2_1", "property": "orbital make-up of the electronic states", "method": {"name": "r²SCAN, with Löwdin's projections of the states", "program": "our DFT code", "known_error": "In our tests on 61 crystals, our DFT code and VASP agreed within 0.05 eV on a centre and 1 point on a share nine times in ten, but another choice of orbitals often changes a share by 10 to 60% of itself, and typically moves a centre by 0.1 eV, or by 0.3 for an early metal's d and 0.7 for a metal's p."}, "notes": ["Our DFT code projects the states on free atoms' orbitals, made orthogonal by Löwdin's method, and our own script averages over energy, so counts and shares are approximate.", "A shell's centre is the mean energy of the middle 80% of its filled states, over all its element's atoms, and its marks are the means around their 10% and 90% points. Its count includes its share of the bonds, so a formally empty shell has one too.", "Energies are from the valence-band top, and states are counted down to −12 eV, or −17 for Sn 5s, Sn 5p, Te 5s and Te 5p. A shell may have gaps between its marks, so its centre is a mean and needn't be a level. Weight in a distant band can pull a mark far out, and the centre too.", "The shares of the highest filled and the lowest empty state are means over any states that are degenerate with them. Those within 0.3 eV can differ, since a flatter band nearby can outweigh that state.", "The rest of the states lies in shells that aren't named, such as most elements' outer s, or in no orbital, as between the atoms. Most metals' empty p shells aren't projected on, so their neighbours' counts and shares take in part of that weight.", "These states are calculated without spin–orbit coupling, which would split Pt 5d, Sn 5p and Te 5p, and could mix or swap the make-up of the band edges."], "caution": "The crystal's structure or ground state is in some doubt; see the notes after the results.", "values": {"filled_shells": {"Pt 5d": {"electrons_per_atom": 9.0, "centre_eV": -3.63, "lower_mark_eV": -5.4, "upper_mark_eV": -2.2}, "Sn 5s": {"electrons_per_atom": 1.5, "centre_eV": -7.2, "lower_mark_eV": -9.4, "upper_mark_eV": -2.8}, "Sn 5p": {"electrons_per_atom": 2.4, "centre_eV": -3.28, "lower_mark_eV": null, "upper_mark_eV": -0.8}, "Te 5s": {"electrons_per_atom": 1.8, "centre_eV": -11.68, "lower_mark_eV": -12.8, "upper_mark_eV": -5.9}, "Te 5p": {"electrons_per_atom": 4.2, "centre_eV": -3.38, "lower_mark_eV": -6.4, "upper_mark_eV": -0.8}}, "shares_within_0.3_eV_of_the_valence_band_top_percent": {"Te 5p": 52, "Sn 5p": 27, "Pt 5d": 11, "Sn 5s": 2, "Te 5s": 1, "the rest": 7}, "shares_within_0.3_eV_of_the_conduction_band_bottom_percent": {"Pt 5d": 35, "Te 5p": 30, "Sn 5s": 17, "Sn 5p": 9, "Te 5s": 3, "the rest": 5}, "shares_of_the_highest_filled_state_percent": {"Te 5p": 53, "Sn 5p": 29, "Pt 5d": 9, "Sn 5s": 2, "the rest": 7}, "shares_of_the_lowest_empty_state_percent": {"Pt 5d": 39, "Te 5p": 32, "Sn 5s": 18, "Sn 5p": 4, "Te 5s": 3, "the rest": 4}}, "structure": {"cell": {"a": 6.542, "b": 6.567, "c": 6.528}, "sites": [["Pt", "4a", 0.0043, 0.2452, 0], ["Sn", "4a", 0.1286, 0.1189, 0.37], ["Te", "4a", 0.1247, 0.6287, 0.1229]], "relaxed_in": "r²SCAN", "starting_structure": "a calculated one from the Materials Cloud three-dimensional crystals database, as copied in the data set Massive Atomic Diversity"}, "ground_state": {"method": "r²SCAN", "program": "our DFT code", "energy_above_hull_meV_per_atom": 0, "magnetic_order": "none"}, "notes_on_the_results": {"notes": ["Part of Sn 5p lies far down, among the s bands, which pull its lower mark down to −8.0 eV, so that isn't given as a value.", "The remaining notes are on the crystal's structure and ground state.", "Without spin–orbit coupling, a narrow gap in r²SCAN of a compound of Sb, Te, Hg or Tl can be too wide as well as too narrow."]}, "run_times": {"this_property": ["Our DFT code, r²SCAN single point with density of states (12 atoms, 5×5×5 k-mesh, 9×9×9 k-mesh for the density of states): 40 s on 16 vCPUs (AMD EPYC)."]}}